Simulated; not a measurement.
{"guest": "Ru", "face": "Rh(110)", "about": "Ru in place of Rh, from the face inwards. That bears on whether it gathers at the face of a growing film of Rh, or is buried in it.", "method": "Plane-wave PAW DFT in VASP 6.6.1, with its usual datasets at 450 eV. rev-vdW-DF2 made the structures, from the proposals of the learned potential PET-MAD. RPBE, BEEF-vdW and r²SCAN+rVV10 are single points on those, with all lengths scaled to each one's own lattice. The face is an ideal one, in a small cell with no other defect, and energies are electronic unless they say otherwise. The slab is Rh48, 9.3 Å thick with its lowest 12 atoms held, in a cell of 0.61 nm² by 22.9 Å. Its k-mesh is 3×3 for structures and 4×4 shifted for energies, which are extrapolated from a Gaussian smearing of 0.2 eV, and have a dipole correction. The slab's runs have no spin, and each state was tested for a magnet from one start in rev-vdW-DF2. Against rev-vdW-DF2's, lengths are +1.2% in RPBE, +1.2% in BEEF-vdW, -0.3% in r²SCAN+rVV10. The guest is counted from solid Ru, and the atom that it replaces from solid Rh.", "search": "One Rh atom was replaced in each of 4 of its planes. At each site, PET-MAD relaxed 32 starts up to 1.5 Å off the site, and DFT the lowest one or two that stayed within 2.4 Å of it and left the other atoms on theirs. Any structure in which whole planes of the film had slid was set aside, even if lower, since these values are for the unfaulted film. The guest may be lower between the atoms, on top of the face, or where a neighbour has filled the site, none of which is sought here, and nor is any barrier.", "known_errors": ["Our check against measurements, mostly quoted ones, had only lone atoms in pure metals, with no halogen and only two on a lattice site. It added the interstitials' zero-point energies. For the deepest H's energy against the enthalpy of solution in the bulk, in 14 cases (H), rev-vdW-DF2 was off by a mean 0.11 eV (24% of their mean size), and by 21% in the changes between them, which met our mark. The first figure is 42% in RPBE, 52% in BEEF-vdW and 23% in r²SCAN+rVV10. For the face's state against the deepest, beside the enthalpy of segregation, in 15 cases (C, S, Si and H), rev-vdW-DF2 was off by a mean 0.29 eV (23% of their mean size), and by 56% in the changes between them, which missed our mark. The first figure is 25% in RPBE, 25% in BEEF-vdW and 30% in r²SCAN+rVV10. Those on a lattice site were off by 0.70 eV (50%) and 0.75 eV (79%), against measurements that we had marked beforehand as weak.", "In random samples, the differences between a case's states and tops moved by a mean 0.01 eV (1% of their mean size) and at most 0.10 eV, in 174 cases, with two more k-points each way in rev-vdW-DF2. Lone atoms' formation energies then moved by a mean 0.01 eV (1% of their mean size) and at most 0.14 eV, in 171 cases. The Bader charges' grid wasn't tested.", "Our DFT code, a second code with its own datasets, differed on the energies between states and tops by a mean 0.02 eV (1% of their mean size) and at most 0.14 eV, in 122 cases, and in r²SCAN+rVV10 by a mean 0.02 eV (1% of their mean size) and at most 0.15 eV, in 122 cases. It didn't repeat the formation energies.", "On lattice sites, a larger slab moved those differences in rev-vdW-DF2 by a mean 0.11 eV (13% of their mean size) and at most 0.53 eV, in 18 cases, and the formation energies by a mean 0.09 eV (5% of their mean size) and at most 0.59 eV, in 20 cases.", "Between the atoms, a larger slab moved those differences in rev-vdW-DF2 by a mean 0.08 eV (4% of their mean size) and at most 0.37 eV, in 9 cases, and the formation energies by a mean 0.05 eV (4% of their mean size) and at most 0.20 eV, in 9 cases.", "With three times the starts, on the same potential, 1 of 119 states and 1 of 15 tops were new or over 0.05 eV lower."], "sites": [{"site_under_the_outermost_atoms_Å": 0.0, "the_guest_lies": "in the site", "formation_energy_eV": {"rev-vdW-DF2": 0.4, "RPBE": 0.41, "BEEF-vdW": 0.43, "r²SCAN+rVV10": 0.4, "range": "0.03 eV, 7% of their mean size", "signs": "agree"}, "energy_over_that_at_5.2_Å_eV": {"rev-vdW-DF2": 0.37, "RPBE": 0.38, "BEEF-vdW": 0.39, "r²SCAN+rVV10": 0.36, "range": "0.03 eV, 8% of their mean size", "signs": "agree"}, "in_rev-vdW-DF2": {"move_off_the_site_Å": 0.06, "height_over_the_clean_face's_outermost_atoms_Å": -0.06, "nearest_neighbours_Å": {"Rh": [2.54, 2.57, 2.57, 2.57, 2.57, 2.66, 2.66]}, "bader_charge_e": 0.16, "largest_move_of_a_film_atom_Å": 0.04, "it_and_its_neighbours_Å": "Ru 0.00 0.00 -0.06; Rh 0.00 0.00 -2.60; Rh 2.23 -0.63 -1.18; Rh -1.33 -1.89 -1.18; Rh -2.23 0.63 -1.18; Rh 1.33 1.89 -1.18; Rh 0.89 -2.51 0.02; Rh -0.89 2.51 0.02"}}, {"site_under_the_outermost_atoms_Å": 1.2, "the_guest_lies": "in the site", "formation_energy_eV": {"rev-vdW-DF2": 0.03, "RPBE": 0.04, "BEEF-vdW": 0.05, "r²SCAN+rVV10": 0.02, "range": "0.03 eV, of values near zero", "signs": "too near zero to tell"}, "energy_over_that_at_5.2_Å_eV": {"rev-vdW-DF2": 0.0, "RPBE": 0.0, "BEEF-vdW": 0.01, "r²SCAN+rVV10": -0.01, "range": "0.02 eV, of values near zero", "signs": "too near zero to tell"}, "in_rev-vdW-DF2": {"move_off_the_site_Å": 0.0, "height_over_the_clean_face's_outermost_atoms_Å": -1.2, "nearest_neighbours_Å": {"Rh": [2.59, 2.59, 2.6, 2.6, 2.68, 2.68, 2.71, 2.71, 2.71, 2.71, 2.72]}, "bader_charge_e": 0.23, "largest_move_of_a_film_atom_Å": 0.03, "it_and_its_neighbours_Å": "Ru 0.00 0.00 -1.20; Rh -2.21 0.63 0.00; Rh 2.21 -0.63 0.00; Rh -1.32 -1.88 0.00; Rh 1.32 1.88 0.00; Rh 0.89 -2.52 -1.22; Rh -0.89 2.52 -1.22; Rh -1.35 -1.90 -2.58; Rh 1.35 1.90 -2.58; Rh -2.24 0.63 -2.58; Rh 2.24 -0.63 -2.58; Rh 0.00 0.00 -3.93"}}, {"site_under_the_outermost_atoms_Å": 4.0, "the_guest_lies": "in the site", "formation_energy_eV": {"rev-vdW-DF2": 0.0, "RPBE": 0.01, "BEEF-vdW": 0.02, "r²SCAN+rVV10": 0.01, "range": "0.02 eV, of values near zero", "signs": "too near zero to tell"}, "energy_over_that_at_5.2_Å_eV": {"rev-vdW-DF2": -0.02, "RPBE": -0.02, "BEEF-vdW": -0.02, "r²SCAN+rVV10": -0.03, "range": "0.01 eV, of values near zero", "signs": "too near zero to tell"}, "in_rev-vdW-DF2": {"move_off_the_site_Å": 0.01, "height_over_the_clean_face's_outermost_atoms_Å": -3.96, "nearest_neighbours_Å": {"Rh": [2.64, 2.64, 2.64, 2.64, 2.64, 2.67, 2.67, 2.69, 2.69, 2.69, 2.69, 2.74]}, "bader_charge_e": 0.24, "largest_move_of_a_film_atom_Å": 0.02, "it_and_its_neighbours_Å": "Ru 0.00 0.00 -3.96; Rh 1.34 1.89 -5.22; Rh -1.34 -1.90 -5.22; Rh -2.23 0.63 -5.22; Rh 2.24 -0.63 -5.22; Rh 0.00 0.00 -6.60; Rh -0.89 2.52 -3.95; Rh 0.89 -2.52 -3.95; Rh -2.23 0.63 -2.59; Rh 2.23 -0.63 -2.59; Rh -1.34 -1.90 -2.59; Rh 1.34 1.90 -2.59; Rh 0.00 0.00 -1.22"}}, {"site_under_the_outermost_atoms_Å": 5.2, "the_guest_lies": "in the site", "formation_energy_eV": {"rev-vdW-DF2": 0.02, "RPBE": 0.03, "BEEF-vdW": 0.04, "r²SCAN+rVV10": 0.04, "range": "0.02 eV, of values near zero", "signs": "too near zero to tell"}, "in_rev-vdW-DF2": {"move_off_the_site_Å": 0.0, "height_over_the_clean_face's_outermost_atoms_Å": -5.23, "nearest_neighbours_Å": {"Rh": [2.62, 2.64, 2.64, 2.64, 2.64, 2.67, 2.67, 2.69, 2.71, 2.71, 2.71, 2.71]}, "bader_charge_e": 0.23, "largest_move_of_a_film_atom_Å": 0.02, "it_and_its_neighbours_Å": "Ru 0.00 0.00 -5.23; Rh 0.00 0.00 -2.60; Rh -1.34 -1.89 -3.96; Rh 1.34 1.89 -3.96; Rh -2.23 0.63 -3.96; Rh 2.23 -0.63 -3.96; Rh -0.89 2.52 -5.23; Rh 0.89 -2.52 -5.23; Rh 0.00 0.00 -7.92; Rh -2.23 0.63 -6.62; Rh 2.23 -0.63 -6.62; Rh 1.34 1.90 -6.62; Rh -1.34 -1.90 -6.62"}}], "run_times": ["rev-vdW-DF2 single points on a crystal at several volumes in VASP, 2 runs (1 to 2 atoms): 361 to 370 s each on 16 vCPUs (AMD EPYC).", "RPBE single points on a crystal at several volumes in VASP, 2 runs (1 to 2 atoms): 28 to 45 s each on 16 vCPUs (AMD EPYC, Intel Xeon).", "BEEF-vdW single points on a crystal at several volumes in VASP, 2 runs (1 to 2 atoms): 242 to 384 s each on 16 vCPUs (AMD EPYC, Intel Xeon).", "r²SCAN+rVV10 single points on a crystal at several volumes in VASP, 2 runs (1 to 2 atoms): 82 to 132 s each on 16 vCPUs (AMD EPYC).", "a search with the learned potential PET-MAD, 5 runs (48 atoms): 41 to 74 s each on 16 vCPUs (AMD EPYC).", "rev-vdW-DF2 relaxation of a slab in VASP, with the learned potential PET-MAD choosing the steps, 6 runs (48 atoms): 583 to 1,099 s each on 16 vCPUs (AMD EPYC, Intel Xeon).", "rev-vdW-DF2 single point on a slab in VASP, with Bader's charges by critic2, 5 runs (48 atoms): 427 to 818 s each on 16 vCPUs (AMD EPYC, Intel Xeon).", "RPBE, BEEF-vdW and r²SCAN+rVV10 single points on a slab in VASP, 5 runs (48 atoms): 1,880 to 3,658 s each on 16 vCPUs (AMD EPYC, Intel Xeon).", "rev-vdW-DF2 test for spin in VASP, 5 runs (48 atoms): 5,602 to 11,302 s each on 16 vCPUs (AMD EPYC, Intel Xeon)."]}